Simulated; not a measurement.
{"formula": "Ca3Mg2Au3", "space_group": "P6_3/mcm", "property": "optical response and colour of a metal", "method": {"name": "r²SCAN", "program": "dft", "known_error": "In our tests on 21 metals, its reflectance near 633 nm missed the measured one by 4 percentage points in the median, but by 19 to 28 in copper, TiN and AuAl₂, and in an earlier test by 38 in VN."}, "notes": ["The spectrum is that of independent particles, without local fields or spin–orbit coupling. The free electrons' damping isn't calculated, but taken as 0.1 eV. The transitions between bands are smeared by 0.1 eV, and their lifetimes, which would smooth peaks and dips, are left out.", "A reflectance is a flat surface's at normal incidence, and the colour is that of its mirror reflection in daylight. They and ε are means over polarisations. The film is free-standing and has that mean ε, and the sunlight is AM1.5G. The sphere is far smaller than the wavelength, and a value for a range is a mean over photon energy.", "r²SCAN puts the filled d bands of Au too high, so any transitions from them begin too low, in a true metal by some tenths of an eV.", "The lowest plasmon is taken as the first energy at which ε₁ rises through zero with an ε₂ under 2, or under 5 if that zero is sharp. The strongest peak of energy loss can lie far higher. Over 8 eV ε₁ often grazes zero, so the plasmon can be many eV wide, and another zero could have counted. Its energy hasn't been tested against measurement."], "structure": {"cell": {"a": 8.6, "c": 5.975}, "sites": [["Ca", "6g", 0.2701, 0, 0.25], ["Mg", "4d", "1/3", "2/3", 0], ["Au", "6g", 0.6058, 0, 0.25]], "relaxed_in": "r²SCAN", "starting_structure": "a calculated one from the Alexandria database"}, "values": {"unscreened_plasma_energy_of_free_electrons_eV": 3.9, "least_unscreened_plasma_energy_over_polarisations_eV": 3.66, "polarisation_of_plasmon_and_onset": "none, as they are those of the mean ε", "lowest_plasmon_eV": 10.37, "interband_onset_eV": null, "reflectance_percent": {"450 nm": 68, "550 nm": 68, "633 nm": 68, "650 nm": 68}, "permittivity_at_633_nm": {"ε1": -11, "ε2": 13}, "interband_ε2": {"0.5 eV": 70, "0.75 eV": 35, "1 eV": 35, "1.25 eV": 32, "1.5 eV": 21, "2 eV": 13, "3 eV": 3.3, "5 eV": 4.4}, "plasmonic_quality_−ε1/ε2_at_633_nm": 0.83, "colour_CIELAB": {"L*": 86, "a*": -1, "b*": 1, "C*": 1}, "sunlight_absorbed_by_an_opaque_piece_percent": 31, "daylight_through_a_10_nm_film_percent": 34, "width_of_hyperbolic_range_eV": 0.0, "absorption_of_a_small_sphere_in_water_um2_per_um3": {"400 to 700 nm": 34, "700 to 1350 nm": 4.6}, "mean_interband_ε2_from_800_to_2500_nm": 35}, "ground_state": {"method": "r²SCAN", "program": "dft", "energy_above_hull_meV_per_atom": 43, "magnetic_order": "none"}, "notes_on_the_results": {"notes": ["The free electrons' plasma energy is 3.90 eV (4.0 across c and 3.7 along c). The mean ε₁ first rises through zero at 4.54 eV, but with an ε₂ of 3.5 that is too damped to count as a plasmon. With such a loss a zero counts only if its width is under a fifth of its energy, and this one's width is 3.29 eV. The lowest zero that is sharp, or has little loss, is the plasmon at 10.37 eV. By axis, the lowest plasmons are: none under 8 eV (a zero at 4.64 eV is too damped) across c and 4.41 eV (a zero at 0.99 eV is too damped) along c.", "Up to 8 eV, the mean ε₂ of the transitions between bands has local peaks of 4.3 at 3.6 eV and 4.5 at 5.2 eV. It is already over 1 at 0.3 eV, the lowest energy that is looked at, so no onset is given. A clear window, in which it stays under 1 just above the plasmon, is looked for only where the plasmon lies under 5 eV.", "At 633 nm, depending on the polarisation, it reflects 71% across c and 61% along c, a contrast of 10 points.", "Between 0.5 and 5 eV, a small sphere of it in water absorbs with its most prominent peak at 3.08 eV, where its cross-section for each volume is 100 μm² per μm³ and ε is −3.1 + 3.1i for the polarisation that absorbs most. The sphere's plasmon needs ε₁ near −3.5 and a small ε₂.", "From 7.50 eV to 8 eV, the highest that is looked at, ε₁ is negative for one polarisation and positive for another, and that is the widest of several such stretches. But to count as hyperbolic it has to be larger in size than ε₂ in both, and no such range is 0.05 eV wide. Within that stretch it comes nearest at 7.96 eV, where ε is −0.34 + 1.9i across c and 0.31 + 1.7i along c."]}, "run_times": {"this_property": ["r²SCAN single point with independent-particle optics (16 atoms, 200 k-points, 245 bands, k·p interpolation between the k-points): 1.9 min on 4 vCPUs (Intel Xeon)."]}}